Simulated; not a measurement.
{"formula": "Ta(O2)F5", "space_group": "Imm2", "property": "orbital make-up of the electronic states", "method": {"name": "r²SCAN+rVV10, with Löwdin's projections of the states", "program": "our DFT code", "known_error": "In our tests on 61 crystals, our DFT code and VASP agreed within 0.05 eV on a centre and 1 point on a share nine times in ten, but another choice of orbitals often changes a share by 10 to 60% of itself, and typically moves a centre by 0.1 eV, or by 0.3 for an early metal's d and 0.7 for a metal's p."}, "notes": ["Our DFT code projects the states on free atoms' orbitals, made orthogonal by Löwdin's method, and our own script averages over energy, so counts and shares are approximate.", "A shell's centre is the mean energy of the middle 80% of its filled states, over all its element's atoms, and its marks are the means around their 10% and 90% points. Its count includes its share of the bonds, so a formally empty shell has one too.", "What a shell has below the lowest energy that is counted, as in the 2s bands of N, O and F, is left out, so its count can be short.", "Energies are from the valence-band top, and states are counted down to −12 eV. A shell may have gaps between its marks, so its centre is a mean and needn't be a level. Weight in a distant band can pull a mark far out, and the centre too.", "The shares of the highest filled and the lowest empty state are means over any states that are degenerate with them. Those within 0.3 eV can differ, since a flatter band nearby can outweigh that state.", "The rest of the states lies in shells that aren't named, such as most elements' outer s, or in no orbital, as between the atoms. Most metals' empty p shells aren't projected on, so their neighbours' counts and shares take in part of that weight.", "These states are calculated without spin–orbit coupling, which would split Ta 5d.", "The remaining notes are on the crystal's structure and ground state.", "Where the moments lie on non-metals, the gap in r²SCAN+rVV10 can be far narrower than a hybrid functional's.", "With spin–orbit coupling a gap in r²SCAN+rVV10 is usually too narrow, so it needn't be nearer the real one than the gap without.", "r²SCAN+rVV10 can choose the wrong magnetic order, or give one to a crystal that really has none."], "structure": {"cell": {"a": 7.182, "b": 8.109, "c": 4.161}, "sites": [["Ta", "2a", 0, 0, 0], ["O", "2b", 0, 0.5, 0.0854], ["O", "2b", 0, 0.5, 0.7954], ["F", "2a", 0, 0, 0.4587], ["F", "8e", 0.1803, 0.1599, 0.9228]], "relaxed_in": "r²SCAN+rVV10", "starting_structure": "a calculated one from the Alexandria database"}, "values": {"filled_shells": {"Ta 5d": {"electrons_per_atom": 2.0, "centre_eV": -5.98, "lower_mark_eV": -7.5, "upper_mark_eV": -4.5}, "O 2p": {"electrons_per_atom": 3.7, "centre_eV": -4.46, "lower_mark_eV": -7.0, "upper_mark_eV": 0.0}, "F 2p": {"electrons_per_atom": 5.5, "centre_eV": -4.65, "lower_mark_eV": -6.8, "upper_mark_eV": -3.3}}, "shares_within_0.3_eV_of_the_valence_band_top_percent": {"O 2p": 99, "F 2p": 1}, "shares_within_0.3_eV_of_the_conduction_band_bottom_percent": {"O 2p": 61, "Ta 5d": 29, "F 2p": 8, "the rest": 2}, "shares_of_the_highest_filled_state_percent": {"O 2p": 99, "F 2p": 1}, "shares_of_the_lowest_empty_state_percent": {"O 2p": 95, "Ta 5d": 2, "F 2p": 1, "the rest": 2}}, "ground_state": {"method": "r²SCAN+rVV10", "program": "our DFT code", "energy_above_hull_meV_per_atom": 80, "magnetic_order": "antiferromagnetic"}, "run_times": {"this_property": ["Our DFT code, r²SCAN+rVV10 single point with density of states (16 atoms, 5×5×5 k-mesh, 11×11×11 k-mesh for the density of states, spin-polarised): 79 s on 16 vCPUs (AMD EPYC)."]}}